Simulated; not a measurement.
{"formula": "TiNi5Zn4", "space_group": "P4/mmm", "property": "magnetic ground state among collinear orders", "method": {"name": "r²SCAN", "program": "dft", "known_error": "On metals with no moment on V to Ni or in an f shell in our tests, it told rightly whether a magnet has a net moment or is an antiferromagnet in 4 of 7, gave moments to 7 of 18 that have no magnetic order, and made weak magnets' moments several times too large. Its competing phases and elements may have used any of our builds. Put on one zero, their energies agreed within 0.13 meV per atom in nine of ten, but about one magnetic run in fifty ended in another state."}, "notes": ["The moments are spins alone, and a site's is that within a sphere whose radius is about 0.4 of its atom's shortest bond.", "A label such as Ni2 counts that element's sites, in the structure's order."], "caution": "Some of these results are doubtful; see the notes after them.", "structure": {"cell": {"a": 2.717, "c": 16.099}, "sites": [["Ti", "1a", 0, 0, 0], ["Ni", "1d", 0.5, 0.5, 0.5], ["Ni", "2h", 0.5, 0.5, 0.1084], ["Ni", "2h", 0.5, 0.5, 0.3047], ["Zn", "2g", 0, 0, 0.2074], ["Zn", "2g", 0, 0, 0.4026]], "relaxed_in": "r²SCAN", "starting_structure": "a calculated one from the Alexandria database"}, "values": {"magnetic_order": "antiferromagnetic", "kind_of_order_is_decided_in_this_method": false, "net_moment_μB_per_formula_unit": 0.0, "site_moments_μB": {"Ti": [0.39, -0.39], "Ni2": [0.09, -0.09]}, "list_of_orders": [{"order": "parallel spins", "energy_meV_per_magnetic_atom": 0}, {"order": "the ground state's order (spins opposed in none of the Ti–Ti pairs at 2.73 Å and all at 15.95 Å)", "energy_meV_per_magnetic_atom": 0.5}, {"order": "spins opposed in half of the Ti–Ti pairs at 2.73 Å and none at 15.95 Å (0.2 μB on Ti)", "energy_meV_per_magnetic_atom": 9.6}, {"order": "spins opposed in half of the Ti–Ti pairs at 2.73 Å and all at 15.95 Å (0.2 μB on Ti)", "energy_meV_per_magnetic_atom": 9.7}]}, "ground_state": {"method": "r²SCAN", "program": "dft", "energy_above_hull_meV_per_atom": 42}, "notes_on_the_results": {"notes": ["By their coarse meshes of k-points, the list's energies can be several meV off.", "The magnetic order is undecided, since the lowest states are too close to rank with confidence. One of them has a net moment of 0.7 μB per formula unit, and the values are for another. Spins are parallel out to 15.84 Å, and opposed in all of the Ti–Ti pairs at 16.10 Å and in none at 16.30 Å. The spins form alternating (001) layers, 16.1 Å apart. DFT often gives a metal weak moments that the real one lacks, so this one's may not be real.", "This is the lowest state found from eight collinear starts. The list's distances and energies, per Ti, are from rougher runs with fewer k-points, on the structure relaxed from parallel spins. With the two compared states relaxed and with the full k-points, this state lies 0.4 meV per Ti below parallel spins. The list leaves out the state without moments, which lies at +11.4."]}}